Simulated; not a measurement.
{"formula": "Mg4HgS5", "space_group": "R3m", "property": "point defect", "of": {"defect": "Hg on S's site", "site": ["S", "3a", 0, 0, 0.9505]}, "method": {"name": "DD-RSH-CAM supercell at one k-point, with the atoms held where r²SCAN left them after a search in PBEsol, and corrected for its size", "program": "VASP 6.6.1, with our DFT code for the band gap and the permittivities, and pydefect 0.10.1 for the correction"}, "notes": ["VASP then ran DD-RSH-CAM on seven of the defect's structures and on the perfect cell, with the atoms held. Those are the states that were stable in r²SCAN or might become so, and the hybrid hasn't tested any other charge. The valence-band top is the perfect cell's highest level, moved by r²SCAN's step from its k-point to the true top, and the gap of 3.2 eV is DD-RSH-CAM's by our DFT code. These values leave out spin–orbit coupling, which narrows the ground state's gap by 0.03 eV. DD-RSH-CAM's share of exact exchange falls from 100% at short range to 22% at long range, which is the inverse of the crystal's electronic permittivity, and is half way between at 0.4 Å.", "Only the nearest neighbours are listed, so longer bonds may be left out.", "The remaining notes are on the crystal's structure and ground state.", "The gap in r²SCAN is typically 20 to 30% too narrow, by our tests."], "caution": "Some of these results are doubtful; see the notes after them.", "values": {"host_band_gap_eV": 3.16, "stable_charges": [2, 0, -2], "further_charges_may_be_stable": true, "transition_levels": [{"charges": "+2/0", "above_valence_band_eV": 1.95, "below_conduction_band_eV": 1.21}, {"charges": "0/-2", "above_valence_band_eV": 2.98, "below_conduction_band_eV": 0.18}]}, "structure": {"cell": {"a": 4.044, "c": 49.432}, "sites": [["Mg", "3a", 0, 0, 0], ["Mg", "3a", 0, 0, 0.1969], ["Mg", "3a", 0, 0, 0.3988], ["Mg", "3a", 0, 0, 0.7978], ["Hg", "3a", 0, 0, 0.597], ["S", "3a", 0, 0, 0.1472], ["S", "3a", 0, 0, 0.3492], ["S", "3a", 0, 0, 0.5454], ["S", "3a", 0, 0, 0.7482], ["S", "3a", 0, 0, 0.9505]], "relaxed_in": "r²SCAN", "starting_structure": "a calculated one from the Alexandria database"}, "ground_state": {"method": "r²SCAN", "program": "our DFT code", "energy_above_hull_meV_per_atom": 38, "magnetic_order": "none"}, "notes_on_the_results": {"notes": ["Charges from +2 to −4 were calculated, in a supercell of 70 atoms whose images lie 10.7 Å apart. There, at one mean-value k-point, away from Γ, VASP relaxed 26 defect structures with PBEsol, and then, with r²SCAN, the best at each charge that the defect held. A relaxation stops, often at its first step in the second functional, once it is predicted to gain under 4 meV more in the first or 8 meV in the second, and that gain is counted. One that runs out of steps may have up to 50 meV left. The size correction (after Kumagai and Oba) uses a static permittivity of 7.3 to 8.7 by axis. Of three sites it is on the one that is lowest at a charge of −4, by 0.92 and 2.46 eV in PBEsol. Its other charges were started only there, and on another site its levels may differ. Of the five sites that S has, only three were calculated.", "As the Fermi level rises through the gap, the defect's charge goes from +2 to 0, then −2. (+2/0) lies 1.95 eV above the valence-band top and 1.21 eV below the conduction-band bottom. It takes more than one electron at once (negative U), and there the charge +1 lies 0.25 eV higher. (0/−2) lies 2.98 eV above the valence-band top and 0.18 eV below the conduction-band bottom. It takes more than one electron at once, but there the charge −1 lies 0.06 eV higher, so near that a negative U isn't shown.", "Counting from the valence-band top, the study from r²SCAN's energies, in HSE06's gap of 2.3 eV, has (+2/0) at 1.14 eV; (0/−2) at 2.21 eV. That puts (+2/0) 1.14 eV and (0/−2) 0.07 eV below HSE06's conduction-band bottom.", "At a charge of −2, it has 2 Mg at 2.60 to 3.17 Å, 2 Hg at 2.77 to 3.16 Å and 2 S at 2.77 to 3.08 Å, where S had 1 Mg at 2.45 Å and 3 Hg at 2.54 Å (of which 1 Hg is now 3.45 Å away), and lies 1.7 Å off the site, and one Hg atom has moved 1.5 Å off its site. At a charge of 0, it has 1 Mg at 2.66 Å, 3 Hg at 2.89 to 3.07 Å and 1 S at 3.16 Å, where S had 1 Mg at 2.45 Å and 3 Hg at 2.54 Å, and lies 1.2 Å off the site, and 3 Hg atoms have moved 0.6 to 0.8 Å off their sites. At a charge of +2, it has 1 Mg at 3.00 Å and 3 Hg at 3.03 Å, where S had 1 Mg at 2.45 Å and 3 Hg at 2.54 Å.", "That near the conduction-band bottom, and at so high a charge, (0/−2) may not lie in the gap at all, given the error of the correction for the cell's size."], "on_the_method": {"known_error": "This sort of defect wasn't checked systematically, but donors' levels deeper than 0.1 eV were 0.4 eV from measured ones on average, and anion vacancies' 0.2 eV."}}, "run_times": {"this_property": ["Our DFT code, r²SCAN DFPT permittivity and Born charges with their ground state (10 atoms, 100 k-points, further k-points of its own for the field's response): 29 s on 16 vCPUs (AMD EPYC).", "Our DFT code, RPA@r²SCAN dielectric matrix at one q-point with its ground state (10 atoms, 4 k-points, 974 empty bands, 150 eV screening cutoff): 12 s on 16 vCPUs (AMD EPYC).", "Our DFT code, DD-RSH-CAM single point (10 atoms, 49 k-points): 32 s on 16 vCPUs (AMD EPYC).", "Our DFT code, r²SCAN single point (10 atoms, 49 k-points): 8 s on 4 vCPUs (AMD EPYC).", "Our DFT code, HSE06 single point (10 atoms, 49 k-points): 19 s on 16 vCPUs (Intel Xeon).", "Our DFT code, r²SCAN single point with band energies (10 atoms, 100 k-points, bands at 4 k-points): 6 s on 4 vCPUs (AMD EPYC).", "Our DFT code, r²SCAN DFPT Γ-point phonons, permittivity and Born charges with their ground state (10 atoms, 100 k-points, further k-points of its own for the field's response): 55 s on 16 vCPUs (AMD EPYC).", "pydefect, finite-size charge corrections, 34 runs: 2 to 4 s each on 4 vCPUs, summing to 93 s.", "Its runs, timed or not, include those on the perfect crystal, and the semilocal search for the defect's structures."]}}